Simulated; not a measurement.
{"formula": "KHSeO3", "space_group": "P-1", "property": "band gap", "method": {"name": "HSE06, without phonons or spin–orbit coupling, but for the values that name the coupling", "program": "dft"}, "notes": ["HSE06's band edges were sought on its k-mesh, at points where the ground state's bands lie at or near their edges, and where its own levels pointed to a narrower gap. So a place that symmetry doesn't fix is usually taken from those bands, and is only rough.", "Coordinates of k are in the reciprocal axes of the conventional cell."], "structure": {"cell": {"a": 5.001, "b": 5.723, "c": 6.697, "alpha": 109.57, "beta": 107.19, "gamma": 91.27}, "sites": [["K", "2i", 0.1401, 0.3606, 0.2755], ["H", "2i", 0.2391, 0.8992, 0.4524], ["Se", "2i", 0.4439, 0.1764, 0.8251], ["O", "2i", 0.2226, 0.8471, 0.1795], ["O", "2i", 0.2625, 0.8876, 0.602], ["O", "2i", 0.3449, 0.3955, 0.7177]], "relaxed_in": "r²SCAN", "starting_structure": "a calculated one from the Materials Project"}, "values": {"band_gap_eV": 5.78, "gap_type": "indirect", "valence_top_at": "near k = (−0.31, 0.45, 0.11)", "conduction_bottom_at": "near k = (0.43, 0.14, −0.03)", "least_direct_gap_eV": 5.97, "least_direct_gap_at": "near k = (0.37, 0.2, −0.01)", "band_gap_with_spin_orbit_eV": 5.78}, "ground_state": {"method": "r²SCAN", "program": "dft", "energy_above_hull_meV_per_atom": 0, "band_gap_eV": 4.79, "magnetic_order": "none"}, "notes_on_the_results": {"notes": ["Spin–orbit coupling doesn't change the gap in r²SCAN on this structure, and so is taken not to change HSE06's."], "on_the_method": {"known_error": "In our tests on crystals other than halides to which it gave 4 to 6 eV, HSE06 missed 14 measured band gaps by 0.4 eV on average, nearly always too narrow, and 28 edges of absorption by as much, either way."}}, "run_times": {"this_property": ["HSE06 single point with band energies (12 atoms, 36 k-points, bands at 9 k-points): 16 s on 16 vCPUs (AMD EPYC).", "r²SCAN+SOC single point with band energies (12 atoms, 60 k-points, with a search for the band edges over many further k-points): 9 s on 16 vCPUs (AMD EPYC).", "Together these used 6.7 vCPU-minutes.", "Of these, the runs added for a study of the band edges with spin–orbit coupling (methods run: r²SCAN+SOC) used 2.4 vCPU-minutes.", "A calculation may also rest on runs that weren't added for it."]}}